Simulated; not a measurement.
{"what": "Modifying a surface, as before an etch: added O, on bare InP(110)", "coverage": "1 O atom in the cell, which is 0.7 per nm², or 1/6 for each (1×1) cell of the unreconstructed face", "series": "The coverage changes, through 1, 3, 6, 12, 18, 24 and 36 in the cell.", "method": "Plane-wave PAW DFT in our DFT code, with a smooth cutoff centred on 570 eV, a Γ-centred 3×3 mesh, a dipole correction, and Gaussian smearing of 0.02 eV, extrapolated to zero. Slabs and gases were relaxed in r²SCAN+rVV10. RPBE, rev-vdW-DF2 and HSE06 are single points on the r²SCAN+rVV10 structures and lattice, and of those only rev-vdW-DF2 has dispersion. The cell keeps the untreated lattice, so a modified layer can be strained. Energies have no zero-point, thermal or spin–orbit terms, and none is a barrier. Each slab's energy had a search for lower electronic states, spin-polarised ones included (a lighter one in HSE06). Each gas is the lowest of a few shapes, in each functional's own lowest spin, which needn't be the measured ground state.", "starting_surface": "In₃₀P₃₀, over 147.0 Å². The slab was cut from the bulk crystal, with 5 atomic layers and a bare, relaxed back. The lowest 2 are held.", "search": "Basin hopping with short anneals, on the learned potentials PET-MAD-XS and PET-MAD-S (1.6), which have no spin, tried 3,993 structures, with the added atoms on the surface, in its bonds and beneath it. The lowest structures on like materials and with other added elements were also tried here, first on a learned potential. The surface's own atoms could move, but none was added or lost. A structure didn't count if a molecule had come off, if two like added atoms had bonded, if one lay among the held atoms, or if it stood over 6 Å above the starting top. DFT calculated 13 of them and relaxed 10, with PET-MAD-S choosing the optimiser's steps. The lowest in this cell needn't be the real surface's form, nor one that it can reach.", "known_errors": "This kind's check against measurements passed for structures, and missed for energies and levels. In r²SCAN+rVV10, 25 bond lengths of adatoms on metals, Si and Ge were off by a mean 1.3% (0.03 Å), and the commonest site was right in all 30 layers, though for I on Ni(100) the lowest structure was a rebuilt one, and not the measured overlayer. It overbound H, O, Cl and I on metals by a mean 12% of the bond to the free atom (0.41 eV in 14 cases, against a mark of 8%), and by 28% in the four with a halogen. On those 14, rev-vdW-DF2 erred by 12% and RPBE by 5%. They take the lowest calculated coverage, which can be below the measured one. In r²SCAN+rVV10, eight changes of a work function, ionisation energy or electron affinity were off by a mean 38% (0.51 eV, against a mark of 25%), and 11 of 12 measured signs were right. The largest error was 87% (2.6 eV), for O on diamond, where the search found a rebuilt layer that the real surface needn't have. No binding energy was checked on a semiconductor. Against nine measured enthalpies of reactions among main-group gases, the bare electronic energies were off by a mean 2% (0.16 eV) in r²SCAN+rVV10, 8% in RPBE, 5% in rev-vdW-DF2 and 2% in HSE06. Against four of tungsten's fluorides, which also lack spin–orbit coupling, r²SCAN+rVV10 overbound by a mean 7% (0.9 eV). Removal energies haven't been checked against measurements, and aren't etch rates. They can jump by several eV between coverages, with how well the hole heals. Of about 1,600 whose remaining atoms another calculation also reached, a fifth were over 10% lower with the rest in its lowest known form. RPBE's removal energies can be far below the others'. In one test each on Si, TiN and HfO₂, relaxing the slabs in RPBE at its own volume raised them by 1, 5 and 19% (up to 0.65 eV), which closed under a fifth of that difference. A second search, twice as hard and from another seed, ended over 0.05 eV a cell above or below the first in 3 of 78 plain overlayers, and in 33 of 76 rebuilt layers. Those 33 differed by a median 3% of the mean reaction energy (0.04 eV), and four by over 10%. On the same structures and one k-point, VASP differed from our DFT code by a mean 0.7% in both 173 reaction energies (0.01 eV) and 100 removal energies (0.03 eV).", "lowest_structure_in_r²SCAN+rVV10": "The added atoms lie on the surface, and break none of its back bonds.", "reaction_energies_eV (negative is downhill)": [{"reaction": "1/2 O₂(g) → O(surface)", "mean_from_the_starting_surface": {"r²SCAN+rVV10": -1.71, "RPBE": -1.56, "rev-vdW-DF2": -1.79, "HSE06": -1.54}, "methods_on_its_sign": "they agree"}, {"reaction": "O(g) → O(surface)", "mean_from_the_starting_surface": {"r²SCAN+rVV10": -4.54, "RPBE": -4.46, "rev-vdW-DF2": -4.87, "HSE06": -4.25}, "methods_on_its_sign": "they agree"}, {"reaction": "H₂O(g) → O(surface) + H₂(g)", "mean_from_the_starting_surface": {"r²SCAN+rVV10": 0.78, "RPBE": 0.8, "rev-vdW-DF2": 0.63, "HSE06": 1.08}, "methods_on_its_sign": "they agree"}], "taking_off_an_atom": {"about": "The energy to take one atom of the surface into the gas, alone or with ligands from within 5 Å. PET-MAD-S ranked up to 12 unlike atoms that have enough within that reach, mostly with only their own and the nearest others, and DFT relaxed what the easiest of those left behind. That had no further search, so each value is an upper bound on its reaction's energy in this cell. A lone atom was taken from a modified site. Bonds and moves are net changes, since a like atom can drop into the hole. Only these products were tried.", "from_this_surface": [{"leaves_as": "InO(g)", "its_unpaired_electrons_in_r²SCAN+rVV10": 1, "energy_eV": {"r²SCAN+rVV10": 5.73, "RPBE": 4.57, "rev-vdW-DF2": 5.19, "HSE06": 5.49}, "methods_on_the_sign": "they agree", "bonds_cut": {"In–P": 3, "P–O": 1}, "net_bonds_gained_by_the_rest": {"P–P": 1}, "its_ligands": "It had none of its 1 ligand, and took 1 from other atoms.", "atoms_tried": 3, "largest_move_of_the_rest_Å": 1.63}, {"leaves_as": "PO(g)", "its_unpaired_electrons_in_r²SCAN+rVV10": 1, "energy_eV": {"r²SCAN+rVV10": 3.34, "RPBE": 2.57, "rev-vdW-DF2": 2.94, "HSE06": 3.14}, "methods_on_the_sign": "they agree", "bonds_cut": {"In–P": 3, "P–O": 1}, "net_bonds_gained_by_the_rest": {"In–In": 2}, "its_ligands": "It had none of its 1 ligand, and took 1 from other atoms.", "atoms_tried": 4, "largest_move_of_the_rest_Å": 0.45, "doubts": ["Some of these results are doubtful; see the notes after them."], "notes_on_the_results": {"doubts": ["It has little or no gap in r²SCAN+rVV10, and the mesh was chosen for a slab with one."]}}], "from_the_starting_surface": [{"leaves_as": "In(g)", "its_unpaired_electrons_in_r²SCAN+rVV10": 1, "energy_eV": {"r²SCAN+rVV10": 5.54, "RPBE": 4.17, "rev-vdW-DF2": 4.62, "HSE06": 5.3}, "methods_on_the_sign": "they agree", "bonds_cut": {"In–P": 3}, "net_bonds_gained_by_the_rest": {"P–P": 2, "In–P": -2}, "atoms_tried": 2, "largest_move_of_the_rest_Å": 1.55, "with_the_rest_in_its_lowest_known_form": {"about": "Another calculation reached a lower structure of the remaining atoms, by taking InO off the surface with added O (1 in the cell). Getting there from this one may take several hops, which weren't calculated.", "energy_eV": {"r²SCAN+rVV10": 5.02, "RPBE": 3.9, "rev-vdW-DF2": 4.41, "HSE06": 4.75}}}]}, "the_modified_layer": {"about": "All in r²SCAN+rVV10, as means over each group. For the surface's own atoms, two numbers are the values before and after the modification. Bonds are judged by distance. A back bond joins two of the starting surface's atoms, other than H and terminal groups, and counts as broken once it's 25% longer or another atom has gone into it. ICOHP (more negative for a stronger covalent bond, and not a bond energy) and the bond order ICOBI come from our DFT code's own, still provisional projection, and compare only between bonds of the same elements. Bader's charges are left out where their basins are in doubt. Löwdin's depend on the projection, and show only trends.", "added_atoms": [{"atoms": "1 O, bonded to 1 P", "height_over_those_Å": 1.08, "Bader_charge_e": -1.43, "Löwdin_charge_e": -0.76, "O–P": {"length_Å": 1.511, "ICOHP_eV": -11.79, "ICOBI": 1.18}}], "lowest_and_highest_added_atom_over_the_starting_top_Å": [1.0, 1.0], "mean_distance_to_the_nearest_like_added_atom_Å": {"O": 11.77}, "the_surface's_atoms": [{"atoms": "1 P, bonded to 1 O of the added atoms", "rise_Å": -0.08, "Bader_charge_e": [-0.82, 0.61], "change_of_Löwdin_charge_e": 1.0, "back_bonds_an_atom": {"before": 3.0, "kept": 3.0}, "kept_back_bonds": {"to": "In", "length_Å": [2.528, 2.572], "ICOHP_eV": [-4.8, -4.23], "ICOBI": [0.915, 0.728]}}], "broken_back_bonds_in_the_cell": 0}, "levels_eV": {"about": "The edges are the highest filled and lowest empty levels on the mesh, from the vacuum over the top face. The whole slab's are often states of its untreated back, so the upper half's take only levels with a third or more of their weight above about the starting slab's middle, and can jump by 1 eV or more as a level crosses that share. They are a thin slab's, which may be surface states, and aren't the bulk's ionisation energy or electron affinity.", "edges": {"r²SCAN+rVV10": {"before": {"whole_slab": [-5.41, -4.01], "upper_half": [-5.41, -4.01]}, "after": {"whole_slab": [-5.56, -4.23], "upper_half": [-5.56, -4.23]}}, "HSE06": {"before": {"whole_slab": [-5.6, -3.83], "upper_half": [-5.6, -3.83]}, "after": {"whole_slab": [-5.79, -4.07], "upper_half": [-5.79, -4.07]}}}, "rise_of_the_vacuum_level_over_the_held_atoms'_potential": {"r²SCAN+rVV10": 0.25, "RPBE": 0.24, "rev-vdW-DF2": 0.25, "HSE06": 0.27}}, "other_structures": {"others_that_r²SCAN+rVV10_relaxed_to_within_0.01_to_0.2_eV_a_cell": 4, "some_with_other_sites_or_bonds (which needn't be the next lowest)": [{"r²SCAN+rVV10_energy_above_this_one_eV_a_cell": 0.01, "added_atoms": "1 O bonded to 1 In and 1 P, with at least one of those over 0.6 Å above it. Broken bonds of the surface's own: 1."}]}, "structure": {"about": "Relaxed in r²SCAN+rVV10, in Cartesian Å, and without its 36 deepest atoms.", "cell": [[12.486, 0.0, 0.0], [0.0, 11.772, 0.0], [0.0, 0.0, 28.0]], "added": ["O 2.08 2.66 11.77"], "others": ["P 6.29 1.70 10.82", "P 10.36 1.70 10.82", "P 2.08 7.55 10.79", "P 6.23 7.53 10.78", "P 10.42 7.53 10.78", "P 2.08 1.60 10.70", "In 12.38 0.37 10.22", "In 4.28 0.37 10.22", "In 4.15 6.27 10.15", "In 0.02 6.27 10.15", "In 8.33 6.30 10.13", "In 8.33 0.42 10.13", "In 2.08 8.82 8.57", "In 10.42 8.81 8.56", "In 6.24 8.81 8.56", "In 6.24 2.93 8.55", "In 10.41 2.93 8.55", "P 0.00 10.31 8.48", "P 4.16 10.31 8.48", "P 8.33 10.29 8.48", "P 8.32 4.41 8.47", "P 4.15 4.40 8.47", "P 0.01 4.40 8.46", "In 2.08 2.90 8.44"]}, "run_times": ["r²SCAN+rVV10 relaxation of the starting surface in our DFT code, with other functionals' single points (60 atoms): 1,436 s on 16 vCPUs (AMD EPYC 9755).", "r²SCAN+rVV10 relaxations of a gas in our DFT code, with other functionals' single points, 7 runs (1 to 3 atoms): 29 to 1,389 s each on 8 vCPUs (AMD EPYC, Intel Xeon).", "relaxations with the treatment undone, on the learned potential PET-MAD-S (1.6): 32 s on 16 vCPUs (AMD EPYC).", "r²SCAN+rVV10 relaxations of the surfaces that products leave behind, in our DFT code, with other functionals' single points, 2 runs (59 atoms): 2,254 to 3,367 s each on 16 vCPUs (AMD EPYC).", "HSE06 single points in our DFT code, from r²SCAN+rVV10's states, 2 runs (59 to 61 atoms): 3,872 to 5,240 s each on 32 vCPUs (AMD EPYC 9755).", "basin hopping on the learned potentials PET-MAD-XS and PET-MAD-S (1.6), 2 runs (61 atoms): 985 to 1,083 s each on 16 vCPUs (AMD EPYC).", "r²SCAN+rVV10 relaxations of a coverage's candidates in our DFT code, with other functionals' single points (61 atoms): 5,207 s on 16 vCPUs (Intel Xeon).", "relaxations with a learned potential, and not DFT, 2 runs (61 atoms): 1 s each on one shared H100."]}